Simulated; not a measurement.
{"formula": "ThNBr", "space_group": "P4/nmm", "property": "point defect", "of": {"defect": "interstitial Br"}, "method": {"name": "HSE06 supercell at one k-point, with the atoms held where r²SCAN+rVV10 left them after a search in PBEsol, and corrected for its size", "program": "VASP 6.6.1, with our DFT code for the band gap and the permittivities, and pydefect 0.10.1 for the correction", "known_error": "This sort of defect wasn't checked systematically, but donors' levels deeper than 0.1 eV were 0.3 eV from measured ones on average, and anion vacancies' 0.5 eV; it binds localised holes less deeply than our study in r²SCAN, by up to 2 eV in the widest gaps."}, "notes": ["Charges from +1 to −1 were calculated, in a supercell of 48 atoms whose images lie 11.2 Å apart. There, at one mean-value k-point, away from Γ, VASP relaxed twelve defect structures with PBEsol, and then, with r²SCAN+rVV10, the best at each charge that the defect held. A relaxation stops, often at its first step in the second functional, once it is predicted to gain under 4 meV more in the first or 8 meV in the second, and that gain is counted. One that runs out of steps may have up to 50 meV left. The size correction (after Kumagai and Oba) uses a static permittivity of 11 to 25 by axis.", "VASP then ran HSE06 on three of the defect's structures and on the perfect cell, with the atoms held. Those are the states that were stable in r²SCAN or might become so, and the hybrid hasn't tested any other charge. The valence-band top is the perfect cell's highest level, moved by r²SCAN's step from its k-point to the true top, and the gap of 3.6 eV is HSE06's by our DFT code. These values leave out spin–orbit coupling, which hardly changes the ground state's gap.", "Only its likeliest places were calculated, so a lower one may have been missed. Only the nearest neighbours are listed, so longer bonds may be left out.", "The remaining notes are on the crystal's structure and ground state.", "The gap in r²SCAN+rVV10 is typically 20 to 30% too narrow, by our tests."], "caution": "Some of these results are doubtful; see the notes after them.", "structure": {"origin_choice": 2, "cell": {"a": 4.093, "c": 7.585}, "sites": [["Th", "2c", 0.25, 0.25, 0.1514], ["N", "2a", 0.75, 0.25, 0], ["Br", "2c", 0.25, 0.25, 0.6334]], "relaxed_in": "r²SCAN+rVV10", "starting_structure": "a calculated one from the Materials Project"}, "values": {"host_band_gap_eV": 3.63, "stable_charges": [1, -1], "transition_levels": [{"charges": "+1/-1", "above_valence_band_eV": 0.56, "below_conduction_band_eV": 3.07}]}, "ground_state": {"method": "r²SCAN+rVV10", "program": "our DFT code", "energy_above_hull_meV_per_atom": 0, "magnetic_order": "none"}, "notes_on_the_results": {"notes": ["As the Fermi level rises through the gap, the defect's charge goes from +1 to −1. (+1/−1) lies 0.56 eV above the valence-band top and 3.07 eV below the conduction-band bottom. It takes more than one electron at once (negative U), and there the charge 0 lies 0.12 eV higher.", "Counting from the valence-band top, the study from r²SCAN+rVV10's energies, in the same gap, has (+1/0) at 0.53 eV; (0/−1) at 0.69 eV. That study's energy at a charge of 0 isn't plain r²SCAN's, whose self-interaction tends to spread a carrier. The trapped hole's energy is taken from its orbital, as calculated in the same structure without that carrier.", "At a charge of −1, it has 4 Br at 2.93 Å and 4 Th at 3.26 Å, and 4 Br atoms have moved 0.7 Å away from it. At a charge of +1, it has 1 N at 2.04 Å and 1 Br at 2.46 Å, and one Br atom has moved 1.3 Å away from it.", "At a charge of +1, HSE06 leaves a force of 0.8 eV/Å, net of any in the perfect cell, on an atom, so that state might gain up to some tenths of an eV by relaxing. With self-interaction taken out, the study in r²SCAN traps a hole 0.69 eV from the valence-band top, at a charge of 0. Methods can differ by half an eV or more on such a carrier, even on one structure.", "Much of the conduction-band bottom lies on Th, whose 5f levels r²SCAN+rVV10 misplaces, so the defect's levels are less sure than usual.", "HSE06 often makes so wide a gap too narrow, by a few tenths of an eV or, in the widest, by over 2 eV, so levels may lie further from one edge or both than is given, and one just inside the true gap may be missed.", "The remaining notes are on the crystal's structure and ground state.", "The crystal's strongest bonds, judged by their lengths, formed layers before its relaxation, and now form a three-dimensional network."]}, "run_times": {"this_property": ["Our DFT code, r²SCAN single point, 2 runs (6 atoms): 5 s (64 k-points) and 7 s (294 k-points) on 4 vCPUs (AMD EPYC).", "Our DFT code, r²SCAN single point with band energies, 2 runs (6 atoms, 64 k-points): 6 s (bands at 10 k-points) and 8 s (bands at 67 k-points) on 4 vCPUs (AMD EPYC).", "Our DFT code, HSE06 single point with band energies (6 atoms, 64 k-points, bands at 1 k-point): 24 s on 16 vCPUs (AMD EPYC).", "Our DFT code, r²SCAN single point with band energies (6 atoms, 144 k-points, bands at 4 k-points): 8 s on 4 vCPUs (AMD EPYC).", "Our DFT code, r²SCAN DFPT Γ-point phonons, permittivity and Born charges with their ground state (6 atoms, 64 k-points, further k-points of its own for the field's response): 33 s on 4 vCPUs (AMD EPYC).", "pydefect, finite-size charge corrections, 22 runs: 2 to 3 s each on 4 vCPUs (AMD EPYC), summing to 49 s.", "Its runs, timed or not, include those on the perfect crystal, and the semilocal search for the defect's structures."]}}